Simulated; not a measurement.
{"molecule": "GaMe2(NC4H8)", "what": "The cross section and rate for the ionisation of dimethyl(pyrrolidino)gallium by electrons, with its polarisability, in the gas", "formula": "C6H14GaN", "ligands": {"Me": "methyl", "NC4H8": "pyrrolidino"}, "about": "Each species is calculated as one molecule in vacuum, in its lowest form found. Molecules are chosen to fill series, and some have never been made.", "series": ["The ions of MMe2(NC4H8), in the gas", "The ions of GaMe2X, in the gas"], "method": {"structure": "The lowest form found of the neutral, a singlet, from starts that the learned potential OrbMol-v2 proposed. It was relaxed in ωB97X-D3(BJ), in PySCF.", "cross_section": "The binary-encounter-Bethe (BEB) model of Kim and Rudd (Phys. Rev. A 50, 3954), a formula with no fitted constant, on the binding and kinetic energies of Hartree–Fock orbitals from PySCF 2.15.1. Those are in def2-TZVP. The level with the largest share (99%) of the orbital that ωB97X-D3(BJ)'s ion lacks is moved to ωB97M-V's vertical ionisation energy, as is any that lies above that, and the others keep Hartree–Fock's energies, which are often too deep. The rates depend strongly on those levels, so they're rougher than the peak. It's the total over all the ions that a collision gives, but leaves out excitation followed by autoionisation. Orbitals of like energies are listed together. Atoms beyond Ne have that basis uncontracted, and SBKJC core potentials, after Huo and Kim (Chem. Phys. Lett. 319, 576). Ionisation from those cores is left out.", "on_G₀W₀'s_levels": "The same sum, on ωB97X-D3(BJ)'s orbitals in that basis, with their binding energies from PySCF's G₀W₀ (density-fitted, by analytic continuation), and with no level moved. Each estimates a band of the photoelectron spectrum, without spin–orbit coupling, though beyond about 20 eV a real band often breaks up into satellites. Levels that DFT puts deeper than 40 eV only keep DFT's energies, and are marked so. A level's make-up is Löwdin's, in the free atoms' orbitals.", "dipole_and_polarisability": "ωB97M-V without its VV10 term, in PySCF, with all electrons in x2c-TZVPPall and diffuse functions. The polarisability is the electronic part alone, from the dipole in small static fields."}, "checks_against_measurements": ["On 13 measured peak cross sections of main-group molecules (etchants, CO2 and halides of Si, Ga, Ge and Sn), BEB on Hartree–Fock's levels is off by a mean of 1.54 Å² (20.6%), and it misses the limits that were set beforehand (20% in values, 50% in their differences, and 85% of those with the right sign). Its mean signed error is -9.8%, and its largest is 3.71 Å². Its differences between related molecules are 38% off, and 10 of the 11 that are clearly not zero have the right sign. On those 13, BEB on G₀W₀'s levels is off by 22.7%, and misses the limits too. On 7 more (alcohols, oxides of nitrogen and C2H2), which are too few to judge, the two are off by 12.5% and 20.6%, or 16.1% and 19.5% with a rough value for SiMe4.", "The rates, and the cross sections away from the peak, aren't checked.", "On 240 measured photoelectron bands up to 20 eV, of 50 small closed-shell molecules with no metal (matched in order), G₀W₀ is off by a mean of 0.24 eV (1.6%) and at most 1.0 eV, which passes the limit of 3% that was set beforehand. On 58 measured first bands of closed shells, many with heavy atoms, G₀W₀ is off by a mean of 0.15 eV (1.3%) and at most 0.5 eV, which passes the limit of 3% that was set beforehand. Radicals' aren't checked.", "On 16 measured polarisabilities (of hydrides, halides, three metallocenes and OsO4), ωB97M-V is off by a mean of 0.31 Å³ (3.6%), which passes the limit of 6% that was set beforehand, as do its trends. It had no case like this one, so this counts as unchecked."], "vertical_ionisation_energy_eV": {"ωB97M-V": 7.79, "PBE0-D3(BJ)": 7.64, "r²SCAN-D4": 7.6, "B2GP-PLYP-D3(BJ)": 7.82, "CCSD(T)": 7.91}, "Hartree–Fock_orbitals_[binding_eV,kinetic_eV,electrons]": [[9.0, 42.1, 2, "moved to the ionisation energy"], [10.5, 35.0, 2], [11.5, 44.0, 2], [12.2, 30.7, 2], [12.8, 34.4, 4], [13.8, 37.3, 2], [14.1, 29.9, 2], [14.6, 25.9, 8], [15.2, 29.4, 2], [15.8, 29.0, 2], [17.3, 26.3, 2], [18.0, 28.1, 2], [21.1, 36.0, 2], [21.2, 40.4, 2], [24.8, 37.9, 4], [26.2, 37.7, 2], [27.2, 47.5, 2], [30.9, 304.1, 2], [31.0, 346.9, 8], [32.7, 80.8, 2], [122.2, 166.7, 6], [178.1, 88.6, 2], [305.2, 436.0, 12], [422.2, 601.9, 2]], "BEB_cross_section_Å²": {"8 eV": 0.0401, "10 eV": 0.449, "12 eV": 1.04, "15 eV": 2.83, "20 eV": 7.44, "30 eV": 14.1, "50 eV": 19.8, "70 eV": 21.1, "100 eV": 20.6, "200 eV": 16.5, "500 eV": 9.89, "1000 eV": 6.08}, "its_peak": {"eV": 75, "Å²": 21.2}, "BEB_rate_coefficient_for_Maxwellian_electrons_m³_per_s": {"kT = 2 eV": {"value": 6.7e-16, "with_the_methods'_highest_and_lowest_ionisation_energies": [6.3e-16, 7.3e-16]}, "kT = 3 eV": {"value": 4.6e-15, "with_the_methods'_highest_and_lowest_ionisation_energies": [4.4e-15, 4.8e-15]}, "kT = 5 eV": {"value": 2.8e-14, "with_the_methods'_highest_and_lowest_ionisation_energies": [2.7e-14, 2.8e-14]}, "kT = 10 eV": {"value": 1.4e-13, "with_the_methods'_highest_and_lowest_ionisation_energies": [1.4e-13, 1.5e-13]}}, "on_G₀W₀'s_levels": {"G₀W₀_levels_[binding_eV,kinetic_eV,electrons,make-up]": [[8.1, 43.5, 2, "68% N 2p"], [9.9, 37.5, 2, "74% C 2p"], [10.6, 48.4, 2, "42% C 2p, 32% N 2p"], [11.6, 31.1, 2, "52% C 2p, 47% H 1s"], [12.0, 35.4, 4, "78% C 2p"], [12.9, 37.7, 2, "49% C 2p, 25% N 2p"], [13.3, 30.5, 2, "57% C 2p, 27% H 1s"], [13.8, 26.8, 8, "58% C 2p, 36% H 1s"], [14.0, 30.6, 2, "58% C 2p"], [14.7, 30.4, 2, "57% C 2p, 27% H 1s"], [16.0, 27.1, 2, "60% C 2p, 21% H 1s"], [16.6, 29.4, 2, "49% C 2p, 21% H 1s"], [18.9, 37.7, 2, "31% C 2s, 29% H 1s"], [18.9, 43.8, 2, "32% C 2p, 25% H 1s"], [21.8, 51.6, 4, "48% C 2s, 36% H 1s"], [22.9, 40.6, 2, "52% C 2s, 23% H 1s"], [23.5, 98.7, 2, "36% C 2s"], [25.2, 329.2, 10, "93% Ga 3d"], [27.6, 48.9, 2, "33% N 2s, 33% C 2s"], [104.4, 165.6, 6, "100% Ga 3p", "DFT's"], [155.2, 87.9, 2, "99% Ga 3s", "DFT's"], [279.3, 435.5, 12, "99% C 1s", "DFT's"], [391.3, 601.4, 2, "100% N 1s", "DFT's"]], "BEB_cross_section_Å²": {"10 eV": 0.361, "12 eV": 1.13, "15 eV": 3.62, "20 eV": 8.84, "30 eV": 16.3, "50 eV": 22.2, "70 eV": 23.4, "100 eV": 22.7, "200 eV": 18.2, "500 eV": 10.9, "1000 eV": 6.68}, "its_peak": {"eV": 73, "Å²": 23.4}, "BEB_rate_coefficient_for_Maxwellian_electrons_m³_per_s": {"kT = 2 eV": 7.1e-16, "kT = 3 eV": 5.2e-15, "kT = 5 eV": 3.2e-14, "kT = 10 eV": 1.7e-13}, "agreement": "Its first level, at 8.09 eV, is 4% above ωB97M-V's vertical ionisation energy. Its peak is 11% above that on Hartree–Fock's levels, and its rate at kT = 3 eV is 15% above theirs."}, "in_ωB97M-V": {"dipole_moment_D": 0.15, "mean_polarisability_Å³": 16.4}, "atoms_in_ωB97X-D3(BJ)_Å": "Ga 0.000 0.000 0.000; C 1.677 0.105 1.020; H 1.707 -0.621 1.846; H 1.811 1.113 1.443; H 2.541 -0.089 0.363; C -1.534 -1.191 0.305; H -2.445 -0.604 0.502; H -1.371 -1.869 1.155; H -1.731 -1.804 -0.590; C 0.861 1.863 -3.429; C -0.549 1.302 -3.740; C -1.244 1.231 -2.363; N -0.152 1.154 -1.406; C 0.859 2.073 -1.900; H 1.637 1.136 -3.712; H 1.074 2.797 -3.972; H -1.109 1.931 -4.449; H -0.477 0.297 -4.182; H -1.843 2.151 -2.200; H -1.926 0.373 -2.264; H 0.582 3.122 -1.669; H 1.838 1.882 -1.434", "run_times": ["ωB97X-D3(BJ) relaxations of a neutral species, with its vibrations, and its single points in four functionals and with spin–orbit coupling, and its ions at that structure, its Hartree–Fock orbitals and its dipole in small fields, in PySCF (22 atoms): 965 s on 8 vCPUs (Intel Xeon).", "ωB97X-D3(BJ) single points of a neutral and its cation, with the neutral's Hartree–Fock orbitals and G0W0 levels, in PySCF (22 atoms): 152 s on 8 vCPUs (Intel Xeon)."]}